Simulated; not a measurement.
{"formula": "WOF4", "space_group": "I4", "property": "a calculation that gave no result", "of": {"calculation": "the study of a defect", "settings": {"put": "Yb", "on": "W", "light": true}}, "method": {"name": "the study of a defect, for the crystal as relaxed in r²SCAN+rVV10", "program": "VASP 6.6.1"}, "notes": ["The remaining notes are on the crystal's structure and ground state.", "In a wide-gap oxide of Ti, V, Nb, Ta, Mo or W, the gap in r²SCAN+rVV10 is typically 0 to 15% below the measured edge of absorption, by our tests.", "With spin–orbit coupling a gap in r²SCAN+rVV10 is usually too narrow, so it needn't be nearer the real one than the gap without."], "structure": {"cell": {"a": 6.317, "c": 3.955}, "sites": [["W", "2a", 0, 0, 0], ["O", "2a", 0, 0, 0.4346], ["F", "8c", 0.0857, 0.2746, 0.9186]], "relaxed_in": "r²SCAN+rVV10", "starting_structure": "a calculated one from the Materials Project"}, "ground_state": {"method": "r²SCAN+rVV10", "program": "our DFT code", "energy_above_hull_meV_per_atom": 0, "magnetic_order": "none"}, "notes_on_the_results": {"notes": ["Its levels aren't settled, since at a charge of −2 and −4 a run didn't finish or didn't settle."]}, "run_times": {"this_calculation": ["Our DFT code, r²SCAN single point, 2 runs (6 atoms): 5 s (108 k-points) and 9 s (500 k-points) on 4 vCPUs (AMD EPYC).", "Our DFT code, r²SCAN single point with band energies, 3 runs (6 atoms, 108 k-points): from 6 s (bands at 59 k-points) to 10 s (bands at 113 k-points) on 4 vCPUs (AMD EPYC), summing to 22 s.", "Our DFT code, HSE06 single point with band energies (6 atoms, 81 k-points, bands at 5 k-points): 18 s on 16 vCPUs (AMD EPYC).", "Our DFT code, r²SCAN single point with band energies (6 atoms, 360 k-points, bands at 4 k-points): 7 s on 4 vCPUs (AMD EPYC).", "Our DFT code, r²SCAN DFPT Γ-point phonons, permittivity and Born charges with their ground state (6 atoms, 108 k-points, further k-points of its own for the field's response): 46 s on 4 vCPUs (Intel Xeon Platinum 8223CL)."]}}